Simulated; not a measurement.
{"material": "amorphous SiO₂/largely crystalline HfO₂ with an oxide layer of 75% Ti and 25% Yb", "family": "dipole layers between amorphous silica and largely crystalline hafnia", "design": {"dopant": "Ti", "codopant": "Yb", "share": 25}, "added_cations_1e14_per_cm2": {"Ti": 5.44, "Yb": 1.81}, "method": "Learned potentials made this structure. NEP89 quenched the two films, and PET-MAD relaxed them, and then, with every mass set to 25 u, melted the middle of the stack at 5000 K, held it at 3200 K for 4.5 ps, cooled it to 1400 K in 9 ps and then to 100 K, and relaxed it. r²SCAN in VASP at 420 eV (PAW, Γ point, dipole correction) then relaxed it for up to 12 steps, towards 0.12 eV/Å. Atoms tagged 0 stayed where the potentials put them, and those tagged 2 moved as one body. A threshold shift is the vacuum step of a blank, which is the same stack with a layer of HfO₂, less this stack's. The learned potential is poor for open 4f shells, so it melted Lu in place of Yb, and only the DFT relaxation tells the two apart. There Yb is trivalent, with its 4f electrons held in the core, so their levels are left out of the gap. Our DFT code has no PAW file of Eu, Gd or Yb with 4f in the core, so VASP calculated these cells. The undoped ones are our DFT code's.", "check_against_measurements": "This method missed its check: for six elements, differences between mean shifts were 0.32 V off, where 0.25 was allowed and predicting no change gives 0.44. That supports a large change's direction, and not its size. The other quantities are unchecked. Measured with Ti alone, in other stacks: about +0.25 V for 1 nm of its oxide (Maeng et al., Applied Physics Letters 96, 082905, 2010). No measured shift was compared for Yb.", "limits": "There is no silicon channel, gate metal or fixed charge, and the layer was put at the interface by hand. The potentials have no explicit long-range electrostatics. PET-MAD's energies favour large dipoles more than r²SCAN's do, so it probably exaggerates differences between layers. The slab's free faces can set its gap. The melt's height is fixed by an assumed volume for each oxide, which the added thickness mostly repeats.", "note": "This is one small glass. Its step scatters from glass to glass by 0.6 to 1.2 V, depending on the layer, so only the mean of many is a prediction. A state's shares are of its weight inside VASP's PAW spheres, and another division would give other shares.", "zero_of_the_shifts": "The blank only adds HfO₂ to HfO₂, which should shift nothing, yet its vacuum step lies 0.26 ± 0.05 V from that of the stack with no layer, for an unknown cause. So the zero of these shifts is unsure by about that much, and those from the blank were mostly more negative than the measured ones. This layer's mean shift is negative from the blank and positive from the stack with no layer, so the calculation doesn't show which way it moves a threshold.", "threshold_shift_of_all_cells_V": {"mean": -0.087, "standard_error": 0.07, "cells": 126, "mean_from_the_stack_with_no_layer": 0.182}, "r2SCAN": {"vacuum_step_hafnia_less_silica_eV": -2.17, "slab_gap_eV": 2.864, "highest_filled_state_shares": {"Si": 0.01, "O": 0.98, "Hf": 0.0, "Ti": 0.01, "Yb": 0.0}, "lowest_empty_state_shares": {"Si": 0.0, "O": 0.07, "Hf": 0.03, "Ti": 0.9, "Yb": 0.0}, "threshold_shift_V": 0.476, "largest_force_left_eV_per_angstrom": 0.247, "dopants": {"Ti": {"effective_coordination_number": 4.01, "oxygen_bond_angstrom": 1.856, "share_of_its_oxygens_on_Si": 0.23, "share_of_its_oxygens_on_Hf": 0.59}, "Yb": {"effective_coordination_number": 5.97, "oxygen_bond_angstrom": 2.226, "share_of_its_oxygens_on_Si": 0.31, "share_of_its_oxygens_on_Hf": 0.62}}, "Si_O_Si_bridges": 42, "oxygens_on_one_Si": 12, "O_O_bonds": 0}, "structure_from_the_learned_potentials": {"cell_angstrom": [10.5, 10.5, 29.0], "elements": "Si O O O O O Si O O O O O Si Si O Si O O O Si O O O Si O Si Si Si O O Si Si O Si Si Si O O O Si Si O Si O O Si O O O O O Si O Si O O O O Si O Si O Si O O O O O O O O O O O O O O O Hf Hf O O O O O Hf Hf Hf Hf O O O O O O O Hf O Hf Hf O Hf O Hf Hf O O O O O Hf O O O O O O Hf O O O Hf O O Hf Hf O Hf O O Hf O Hf Hf O Hf O O O O O O Hf Hf Ti O Ti Ti O O O Ti O Ti Ti O O O O O O Yb O O O Yb O", "tags": "11011111001111111000010010000111011000100000100000101010101000101110011111122212122121211121221121222221222111211212211212111112221221221112221111111111111111111111111", "positions_angstrom": [[9.696, 1.435, 11.742], [1.573, 6.347, 12.563], [5.498, 1.942, 7.787], [8.144, 7.539, 11.31], [8.082, 1.629, 11.682], [3.299, 6.776, 10.627], [2.264, 6.424, 9.4], [7.048, 0.292, 13.726], [8.62, 5.064, 6.688], [3.021, 6.167, 7.994], [4.772, 4.805, 16.073], [5.371, 1.461, 12.003], [5.608, 8.93, 10.853], [6.846, 0.738, 12.197], [7.29, 6.969, 13.841], [0.049, 6.06, 12.958], [3.365, 4.444, 12.298], [2.45, 4.68, 5.785], [6.457, 4.384, 8.016], [3.416, 8.642, 6.248], [3.221, 0.674, 7.427], [8.389, 5.789, 9.198], [1.993, 8.897, 7.044], [6.089, 3.212, 6.965], [9.74, 5.533, 11.634], [8.752, 9.887, 7.31], [2.376, 6.126, 6.479], [6.188, 8.374, 7.799], [5.011, 3.895, 5.962], [3.81, 1.597, 9.877], [2.576, 5.561, 11.543], [3.981, 0.818, 11.288], [9.232, 0.253, 6.01], [8.427, 5.995, 10.789], [9.819, 3.349, 14.22], [0.744, 7.982, 7.571], [3.233, 3.182, 7.78], [9.786, 8.64, 7.482], [1.089, 7.526, 9.098], [7.53, 5.58, 7.803], [8.826, 3.444, 6.589], [0.48, 1.343, 7.628], [0.002, 1.269, 6.068], [3.533, 9.895, 5.218], [1.698, 5.1, 10.185], [3.462, 3.5, 6.181], [7.404, 2.807, 6.117], [4.726, 8.61, 7.182], [8.807, 0.345, 8.629], [3.287, 2.171, 5.274], [2.02, 9.177, 13.599], [3.953, 1.818, 8.329], [0.038, 2.744, 15.6], [2.821, 0.724, 5.821], [2.238, 5.062, 16.308], [9.991, 2.781, 5.661], [4.212, 9.75, 10.948], [9.069, 2.975, 8.131], [6.925, 6.935, 12.278], [6.768, 6.92, 7.381], [9.789, 1.638, 8.688], [0.836, 6.633, 6.641], [3.406, 3.944, 16.395], [7.237, 9.408, 7.136], [10.153, 10.436, 12.212], [10.246, 1.798, 10.244], [10.178, 2.459, 12.923], [3.229, 7.18, 5.567], [1.272, 0.677, 5.307], [7.069, 5.44, 11.579], [6.794, 9.96, 11.222], [5.98, 8.404, 9.383], [0.848, 0.673, 17.759], [9.061, 5.35, 20.135], [8.969, 1.941, 19.951], [10.083, 5.393, 23.733], [2.026, 5.399, 23.772], [7.594, 3.65, 21.964], [2.336, 1.885, 18.577], [0.878, 0.143, 23.353], [9.017, 8.967, 20.131], [10.121, 3.642, 21.775], [2.027, 8.892, 23.772], [6.277, 7.141, 18.107], [4.828, 5.405, 23.714], [6.494, 0.214, 15.606], [3.459, 8.897, 22.237], [10.209, 3.529, 19.642], [5.129, 6.709, 16.437], [7.092, 5.808, 16.173], [4.83, 1.904, 23.715], [3.805, 7.366, 17.931], [10.12, 7.144, 21.776], [4.869, 7.149, 21.755], [6.412, 3.892, 18.083], [6.296, 0.004, 17.793], [8.711, 5.4, 22.26], [4.377, 7.7, 14.973], [8.711, 1.9, 22.26], [0.879, 7.145, 23.354], [7.596, 7.152, 21.964], [6.119, 0.153, 23.347], [4.828, 8.902, 23.711], [7.62, 8.95, 18.39], [0.88, 3.644, 23.354], [2.34, 0.145, 21.954], [4.868, 3.648, 21.759], [6.126, 1.88, 19.692], [2.344, 8.994, 16.488], [3.782, 5.398, 20.095], [6.121, 3.651, 23.347], [0.618, 5.83, 18.542], [3.67, 8.815, 20.074], [7.268, 5.402, 23.777], [1.036, 3.365, 18.125], [2.343, 3.648, 21.957], [10.084, 8.901, 23.732], [4.941, 7.102, 19.713], [3.475, 0.114, 18.295], [2.03, 1.894, 23.772], [8.391, 1.142, 16.083], [6.121, 7.152, 23.344], [6.3, 5.452, 20.006], [0.051, 4.814, 14.039], [0.361, 4.821, 16.785], [7.627, 5.455, 18.495], [6.198, 2.175, 16.085], [3.46, 1.897, 22.24], [7.271, 1.904, 23.782], [7.593, 0.154, 21.965], [5.032, 3.725, 19.617], [7.268, 8.904, 23.778], [3.459, 5.4, 22.24], [5.078, 0.159, 19.618], [2.34, 7.147, 21.953], [8.711, 8.903, 22.258], [9.709, 6.31, 16.053], [5.742, 3.671, 13.848], [3.682, 1.965, 20.127], [4.867, 0.15, 21.759], [10.088, 1.894, 23.728], [10.119, 0.141, 21.773], [10.232, 7.18, 19.635], [10.299, 0.144, 19.598], [3.304, 9.161, 14.939], [4.559, 10.428, 15.115], [2.662, 8.903, 18.263], [10.117, 0.905, 16.284], [10.395, 10.131, 15.056], [8.298, 3.646, 14.628], [3.694, 3.363, 17.936], [0.254, 9.276, 13.496], [3.154, 2.757, 15.384], [6.565, 3.821, 15.298], [8.248, 7.112, 15.397], [5.57, 7.743, 11.962], [8.97, 0.0, 18.112], [0.997, 1.803, 20.08], [6.232, 8.964, 19.868], [7.5, 8.685, 16.163], [9.026, 3.917, 17.951], [7.507, 2.006, 18.049], [8.767, 7.237, 18.295], [1.003, 8.817, 19.208], [10.014, 7.488, 13.61], [3.847, 2.792, 13.397], [2.882, 1.237, 12.331]]}, "structure_after_r2SCAN": {"cell_angstrom": [10.5, 10.5, 29.0], "elements": "Si O O O O O Si O O O O O Si Si O Si O O O Si O O O Si O Si Si Si O O Si Si O Si Si Si O O O Si Si O Si O O Si O O O O O Si O Si O O O O Si O Si O Si O O O O O O O O O O O O O O O Hf Hf O O O O O Hf Hf Hf Hf O O O O O O O Hf O Hf Hf O Hf O Hf Hf O O O O O Hf O O O O O O Hf O O O Hf O O Hf Hf O Hf O O Hf O Hf Hf O Hf O O O O O O Hf Hf Ti O Ti Ti O O O Ti O Ti Ti O O O O O O Yb O O O Yb O", "tags": "11011111001111111000010010000111011000100000100000101010101000101110011111122212122121211121221121222221222111211212211212111112221221221112221111111111111111111111111", "positions_angstrom": [[9.657, 1.57, 11.702], [1.586, 6.362, 12.562], [5.498, 1.942, 7.787], [8.136, 7.588, 11.29], [8.046, 1.746, 11.6], [3.309, 6.736, 10.629], [2.262, 6.412, 9.4], [7.036, 0.408, 13.654], [8.62, 5.064, 6.688], [3.021, 6.167, 7.994], [4.806, 5.388, 15.981], [5.366, 1.561, 11.957], [5.583, 8.995, 10.827], [6.832, 0.827, 12.118], [7.221, 7.09, 13.825], [0.055, 6.14, 12.94], [3.313, 4.379, 12.294], [2.45, 4.68, 5.785], [6.457, 4.384, 8.016], [3.416, 8.642, 6.248], [3.221, 0.674, 7.427], [8.377, 5.803, 9.205], [1.993, 8.897, 7.044], [6.089, 3.212, 6.965], [9.733, 5.581, 11.648], [8.752, 9.887, 7.31], [2.376, 6.126, 6.479], [6.188, 8.374, 7.799], [5.011, 3.895, 5.962], [3.762, 1.642, 9.88], [2.569, 5.527, 11.536], [3.958, 0.897, 11.294], [9.232, 0.253, 6.01], [8.421, 6.034, 10.787], [9.77, 3.468, 14.186], [0.744, 7.982, 7.571], [3.233, 3.182, 7.78], [9.786, 8.64, 7.482], [1.095, 7.525, 9.103], [7.53, 5.58, 7.803], [8.826, 3.444, 6.589], [0.48, 1.343, 7.628], [0.002, 1.269, 6.068], [3.533, 9.895, 5.218], [1.672, 5.094, 10.186], [3.462, 3.5, 6.181], [7.404, 2.807, 6.117], [4.726, 8.61, 7.182], [8.807, 0.345, 8.629], [3.287, 2.171, 5.274], [1.988, 9.303, 13.462], [3.953, 1.818, 8.329], [0.015, 2.812, 15.503], [2.821, 0.724, 5.821], [2.222, 5.54, 16.235], [9.991, 2.781, 5.661], [4.197, 9.823, 10.959], [9.069, 2.975, 8.131], [6.9, 7.003, 12.248], [6.768, 6.92, 7.381], [9.789, 1.638, 8.688], [0.836, 6.633, 6.641], [3.456, 4.5, 16.324], [7.237, 9.408, 7.136], [10.092, 10.582, 12.219], [10.268, 1.853, 10.226], [10.103, 2.651, 12.842], [3.229, 7.18, 5.567], [1.272, 0.677, 5.307], [7.068, 5.494, 11.595], [6.774, 10.028, 11.18], [5.962, 8.433, 9.38], [0.911, 0.975, 17.609], [9.063, 5.681, 19.965], [9.061, 2.268, 19.722], [10.146, 5.745, 23.522], [2.089, 5.751, 23.561], [7.657, 4.003, 21.753], [2.406, 2.247, 18.351], [0.941, 0.495, 23.141], [9.08, 9.328, 19.942], [10.183, 3.994, 21.564], [2.09, 9.244, 23.561], [6.365, 7.474, 18.02], [4.89, 5.757, 23.502], [6.416, 0.542, 15.496], [3.521, 9.25, 22.026], [10.31, 3.918, 19.426], [5.422, 7.274, 16.215], [7.259, 6.098, 16.129], [4.892, 2.256, 23.504], [3.962, 7.836, 17.66], [10.183, 7.497, 21.565], [4.932, 7.502, 21.544], [6.469, 4.226, 17.889], [6.35, 0.298, 17.639], [8.774, 5.752, 22.049], [4.608, 8.418, 14.872], [8.773, 2.253, 22.048], [0.941, 7.497, 23.143], [7.659, 7.504, 21.753], [6.182, 0.505, 23.136], [4.89, 9.254, 23.5], [7.657, 9.252, 18.28], [0.942, 3.996, 23.143], [2.403, 0.497, 21.743], [4.93, 4.0, 21.548], [6.181, 2.222, 19.479], [2.428, 9.475, 16.25], [3.805, 5.778, 19.905], [6.183, 4.004, 23.136], [0.585, 5.987, 18.48], [3.708, 9.167, 19.874], [7.33, 5.754, 23.566], [1.076, 3.649, 17.874], [2.405, 4.0, 21.746], [10.146, 9.253, 23.52], [4.956, 7.438, 19.516], [3.552, 0.486, 18.099], [2.092, 2.246, 23.56], [8.317, 1.345, 15.899], [6.183, 7.504, 23.133], [6.311, 5.775, 19.819], [0.02, 4.958, 14.117], [0.376, 5.08, 16.574], [7.684, 5.78, 18.336], [6.181, 2.486, 15.985], [3.522, 2.249, 22.029], [7.333, 2.256, 23.571], [7.655, 0.506, 21.754], [5.094, 4.073, 19.425], [7.33, 9.256, 23.566], [3.521, 5.752, 22.028], [5.134, 0.516, 19.43], [2.402, 7.5, 21.741], [8.773, 9.255, 22.047], [9.831, 6.684, 16.01], [5.698, 4.036, 13.817], [3.743, 2.31, 19.92], [4.93, 0.503, 21.547], [10.15, 2.246, 23.517], [10.181, 0.493, 21.562], [10.306, 7.499, 19.443], [10.367, 0.516, 19.407], [3.348, 9.696, 14.694], [4.463, 11.14, 14.855], [2.73, 9.273, 18.037], [10.042, 0.982, 16.197], [10.288, 10.104, 15.038], [8.27, 3.842, 14.594], [3.728, 3.849, 17.843], [0.227, 9.373, 13.426], [3.171, 3.231, 15.411], [6.553, 4.17, 15.269], [8.373, 7.399, 15.261], [5.551, 7.809, 11.934], [9.062, 0.272, 17.888], [1.086, 2.165, 19.87], [6.275, 9.319, 19.731], [7.347, 8.844, 16.044], [9.069, 4.234, 17.776], [7.578, 2.356, 17.872], [8.825, 7.571, 18.154], [1.058, 9.096, 18.973], [9.972, 7.577, 13.542], [3.934, 2.817, 13.498], [2.9, 1.265, 12.404]]}, "run_times": ["melt and quench of 2 cells with the learned potential PET-MAD, 64 runs (167 atoms): 2,597 to 5,814 s each on 4 vCPUs (AMD EPYC, Intel Xeon).", "r²SCAN relaxation in VASP, 128 runs (167 atoms): 1,083 to 16,173 s each on 16 vCPUs (AMD EPYC, Intel Xeon).", "HSE06 single point in VASP, 4 runs (167 atoms): 1,856 to 2,210 s each on 16 vCPUs (AMD EPYC, Intel Xeon)."]}